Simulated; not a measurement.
{"formula": "V4CoIr3", "space_group": "I4/mmm", "property": "orbital make-up of the electronic states", "method": {"name": "r²SCAN, with Löwdin's projections of the states", "program": "our DFT code", "known_error": "In our tests on 61 crystals, our DFT code and VASP agreed within 0.05 eV on a centre and 1 point on a share nine times in ten, but another choice of orbitals often changes a share by 10 to 60% of itself, and typically moves a centre by 0.1 eV, or by 0.3 for an early metal's d and 0.7 for a metal's p."}, "notes": ["Our DFT code projects the states on free atoms' orbitals, made orthogonal by Löwdin's method, and our own script averages over energy, so counts and shares are approximate.", "A shell's centre is the mean energy of the middle 80% of its filled states, over all its element's atoms, and its marks are the means around their 10% and 90% points. Its count includes its share of the bonds, so a formally empty shell has one too.", "Energies are from the Fermi level, and states are counted down to −12 eV, or −17 for V 3d. A shell may have gaps between its marks, so its centre is a mean and needn't be a level. Weight in a distant band can pull a mark far out, and the centre too.", "Densities of states are of both spins, and are converged to about 5%, except beside narrow peaks and in dips. Those at the Fermi level are averaged over about 0.1 eV, so beside a steep edge they take in its tail.", "The rest of the states lies in shells that aren't named, such as most elements' outer s, or in no orbital, as between the atoms. Most metals' empty p shells aren't projected on, so their neighbours' counts and shares take in part of that weight.", "These states are calculated without spin–orbit coupling, which would split Ir 5d.", "The remaining notes are on the crystal's structure and ground state.", "r²SCAN puts the magnetic metals Cr, Fe and Co too low in energy beside many of their compounds, so one that has been made can seem unstable, most of all where that element is among its competing phases.", "r²SCAN can give a metal moments that are too large, or that the real one lacks, and can choose the wrong order."], "caution": "The crystal's structure or ground state is in some doubt; see the notes after the results.", "values": {"filled_shells": {"V 3d": {"electrons_per_atom": 3.9, "centre_eV": -2.22, "lower_mark_eV": -5.1, "upper_mark_eV": -0.4}, "Co 3d": {"electrons_per_atom": 7.8, "centre_eV": -2.16, "lower_mark_eV": -4.2, "upper_mark_eV": -0.8}, "Ir 5d": {"electrons_per_atom": 7.9, "centre_eV": -3.69, "lower_mark_eV": -5.5, "upper_mark_eV": -1.3}}, "states_at_the_fermi_level_per_eV_per_atom": 0.8, "mean_states_per_eV_per_atom_in_ranges_from_the_fermi_level": {"−1.5 to 0 eV": 1.04, "−0.3 to 0 eV": 0.86, "0 to 0.3 eV": 0.89, "0 to 1.5 eV": 1.12}, "shares_at_the_fermi_level_percent": {"V 3d": 63, "Ir 5d": 17, "Co 3d": 10, "the rest": 9}, "states_at_the_fermi_level_per_eV_per_atom_of_its_element": {"V 3d": 1.01, "Co 3d": 0.65, "Ir 5d": 0.37}}, "structure": {"cell": {"a": 3.861, "c": 14.275}, "sites": [["V", "8g", 0, 0.5, 0.1222], ["Co", "2a", 0, 0, 0], ["Ir", "2b", 0, 0, 0.5], ["Ir", "4e", 0, 0, 0.248]], "relaxed_in": "r²SCAN", "starting_structure": "a calculated one from the Alexandria database"}, "ground_state": {"method": "r²SCAN", "program": "our DFT code", "energy_above_hull_meV_per_atom": 84, "magnetic_order": "antiferromagnetic"}, "notes_on_the_results": {"notes": ["Within 1.5 eV of the Fermi level the density of states, per eV and atom and averaged over about 0.1 eV, is highest (1.69) at the upper end of that range. Within 1.5 eV of the Fermi level it is lowest (0.79) at +0.55 eV.", "The remaining notes are on the crystal's structure and ground state.", "In its magnetic order, a distortion strains the crystal by up to 0.5% and shifts atoms by up to 0.03 Å, which is averaged out in the structure that is given."]}, "run_times": {"this_property": ["Our DFT code, r²SCAN single point with density of states (16 atoms, 500 k-points, 2,916-point k-mesh for the density of states, spin-polarised): 3.8 min on 16 vCPUs (AMD EPYC)."]}}